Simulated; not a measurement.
{"formula": "EuCuSeF", "space_group": "P4/nmm", "property": "electronic permittivity and Born charges", "method": {"name": "HSE06 perturbation theory, with the ions held, on the structure from r²SCAN, in its magnetic order", "program": "dft", "known_error": "In our tests of HSE06 on 15 magnetic insulators, beside four in which it gave no value or didn't finish, the electronic permittivity was typically 6% from the measured one, and no crystal's mean error was much over 10%, except in two compounds of Eu, whose values were 20 and 51% too high."}, "notes": ["The indices and the reflectance, at normal incidence, hold well below the gap and above the vibrations, and the polarisability is by Clausius and Mossotti's relation. A single permittivity is a mean over directions, and the single index and the reflectance follow from the mean electronic permittivity. The principal indices are listed lowest first, and the birefringence is their spread.", "Tensors have x along a and y in the plane of a and b, and a Born tensor is that of the atom at its site's listed position, with a row for each direction of the field.", "The structure's stability wasn't tested in HSE06.", "The remaining notes are on the crystal's structure and ground state.", "r²SCAN can make the volume of a compound of divalent Eu 5% too small.", "r²SCAN puts europium's filled 4f states too high, so the real gap may be much wider than r²SCAN's.", "r²SCAN can choose the wrong magnetic order, or give one to a crystal that really has none."], "caution": "Some of these results are doubtful; see the notes after them.", "structure": {"origin_choice": 2, "cell": {"a": 4.016, "c": 8.786}, "sites": [["Eu", "2c", 0.25, 0.25, 0.3337], ["Cu", "2a", 0.75, 0.25, 0], ["Se", "2c", 0.25, 0.25, 0.8285], ["F", "2b", 0.75, 0.25, 0.5]], "relaxed_in": "r²SCAN", "starting_structure": "a calculated one from the Materials Project"}, "values": {"electronic_permittivity": 5.59, "refractive_index": 2.36, "principal_refractive_indices": [2.148, 2.466, 2.466], "birefringence": 0.318, "reflectance_below_the_gap": 0.164, "electronic_polarisability_Å3_per_formula_unit": 10.2, "electronic_permittivity_tensor": [[6.08, 0, 0], [0, 6.08, 0], [0, 0, 4.61]], "born_charges_e": [{"site": "Eu", "mean": 2.91, "tensor": [[2.71, 0, 0], [0, 2.71, 0], [0, 0, 3.33]]}, {"site": "Cu", "mean": 0.85, "tensor": [[1.04, 0, 0], [0, 1.04, 0], [0, 0, 0.47]]}, {"site": "Se", "mean": -2.01, "tensor": [[-2.34, 0, 0], [0, -2.34, 0], [0, 0, -1.35]]}, {"site": "F", "mean": -1.76, "tensor": [[-1.41, 0, 0], [0, -1.41, 0], [0, 0, -2.44]]}]}, "ground_state": {"method": "r²SCAN", "program": "dft", "energy_above_hull_meV_per_atom": 42, "magnetic_order": "ferromagnetic", "kind_of_order_is_decided_in_this_method": false}, "notes_on_the_results": {"notes": ["Where the gap without exact exchange is narrow or closed, as it is here, HSE06's electronic permittivity can be far off.", "The remaining notes are on the crystal's structure and ground state.", "Going by its formulas, the lowest mixture of competing phases holds more trivalent Eu than the crystal does. r²SCAN binds that ion too weakly, and so puts the crystal too low against that mixture.", "The magnetic order is undecided, since the lowest states are too close to rank with confidence.", "The gap depends on the order: in r²SCAN and on the same k-points, another state, with opposed spins and no net moment, has a gap that is 0.15 eV wider."]}, "run_times": {"this_property": ["HSE06 single point (8 atoms, 64 k-points, spin-polarised): 36 s on 16 vCPUs (Intel Xeon).", "HSE06 DFPT permittivity and Born charges with their ground state (8 atoms, 64 k-points, further k-points of its own for the field's response, spin-polarised): 7.3 min on 32 vCPUs (Intel Xeon).", "Together these used 4.1 vCPU-hours."]}}